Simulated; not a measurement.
{"fragment": "HF", "formula": "HF", "face": "HfN(100)", "about": "Part of a network of reactions for the thermal atomic layer deposition of HfN on itself. The slab was cut from the crystal at rev-vdW-DF2's lattice (a = 4.529 Å), and is 6.9 Å thick, with its lowest 50% of atoms held and Hf and N outermost. In rev-vdW-DF2 it had the lowest surface energy of 6 endings with the film's own formula, of 6 low-index faces that aren't polar, each in its smallest cell. In rev-vdW-DF2's tests of this slab with Cl, CO and an adatom, a finer k-mesh than the energies' moved an energy of adsorption by up to 0.02 eV (1.1%), a wider cell (where the site was the same) by 0.01 eV (0.6%), and more held layers by 0.07 eV (3.0%), where the percentages are of those energies' mean size. Its low work function can bring the program's warning of density in the vacuum, but 7.5 Å more vacuum moved the energies of NH₃, NH₂ and Br by at most 0.001 eV (0.1% of their binding). Vibrations are taken on a rigid slab, so by the reduced mass the stretch of a bond to one of its N, other than H's, can be a quarter or more too low.", "method": "Plane-wave PAW DFT. rev-vdW-DF2 made the structures and vibrations, from starts that learned potentials proposed, and r²SCAN+rVV10, optB88-vdW and RPBE are single points on those structures. optB88-vdW is close kin to rev-vdW-DF2, so their agreement shows little, and RPBE has no dispersion, so it binds large fragments too weakly. A star marks what is adsorbed. Each fragment is alone in its cell on a clean face, where a film that grows is crowded and rough. Energies are electronic, with no zero-point energy unless they say so. The slab is Hf40N40, with its lowest 40 atoms held, in a cell of 1.03 nm² by 22.5 Å, with a dipole correction. Its k-mesh is 2×2 shifted for structures and 3×3 for energies, which are extrapolated from a Gaussian smearing of 0.2 eV. Each energy had a search for lower electronic states. rev-vdW-DF2's also tested for a magnet, and the other methods have spin only where it found one. Free molecules and solids were relaxed in rev-vdW-DF2 too, in cells and meshes of their own, and each method has one cutoff for them and the slab. Atoms count as bonded within 1.22 times the sum of their covalent radii plus 0.1 Å, and hollows of different stacking aren't told apart. Wavenumbers are with the slab held still, so by the reduced mass the stretch of a bond to one of its atoms is too low, by up to about half where that atom is much the lighter.", "search": "The learned potential PET-MAD relaxed 32 starts, which were made by docking it at random sites. Another learned potential relaxed 48 more starts. DFT relaxed 3 of the proposed structures.", "known_errors": ["Against 9 binding energies of H, O and small molecules on Ru, Rh and Ir, derived from measurements, the mean absolute error was 0.33 eV (29% of the mean size) in rev-vdW-DF2, 0.49 (43%) in r²SCAN+rVV10, 0.33 (29%) in optB88-vdW and 0.29 (25%) in RPBE. In rev-vdW-DF2, all of them were too strong. RPBE's error is mostly that of NH₃ and two alkanes, which it binds too weakly or not at all. In rev-vdW-DF2, 7 differences between them of over 0.2 eV (0.61 on average) were 25% off, and 100% had the right sign. So rev-vdW-DF2 missed our pass mark (0.2 eV and 25%, with differences under 50% off and 85% right in sign). Trends between faces are barely tested. No measured case had a halogen, a precursor or a large ligand, or was on Mo or a compound.", "A random 75 early fragments were searched again, about three times as hard and from another seed. In rev-vdW-DF2 that found a state over 0.1 eV lower (3% of a mean formation energy) in 6 of them, by at most 0.8 eV. The larger ones among them had had about 50 to 65 starts on PET-MAD, where later ones have 112."], "first_starts_that_became_something_else_on_PET-MAD": {"F* + H*": 32}, "outcome": "No minimum was found in which it stays whole. In rev-vdW-DF2 the lowest of its starts relaxed to F* + H*.", "run_times": ["a search for a fragment's poses with the learned potential PET-MAD (82 atoms): 133 s on 16 vCPUs (Intel Xeon).", "relaxations with a learned potential, and not DFT (82 atoms): 6 s on one shared H100.", "rev-vdW-DF2 relaxation of a slab, 4 runs (80 to 82 atoms): 41 to 299 s each on 16 vCPUs (AMD EPYC, Intel Xeon).", "rev-vdW-DF2 single point on a slab, with a search for lower electronic states, 2 runs (80 atoms): 29 to 457 s each on 16 vCPUs (AMD EPYC).", "r²SCAN+rVV10 single point on a slab, with a search for lower electronic states (80 atoms): 399 s on 16 vCPUs (Intel Xeon).", "optB88-vdW single point on a slab, with a search for lower electronic states (80 atoms): 164 s on 16 vCPUs (Intel Xeon).", "RPBE single point on a slab, with a search for lower electronic states (80 atoms): 51 s on 16 vCPUs (AMD EPYC)."]}